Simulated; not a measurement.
{"formula": "Sr2Ag3ZnGa4", "space_group": "P-4m2", "property": "optical response and colour of a metal", "method": {"name": "r²SCAN", "program": "dft", "known_error": "In our tests on 21 metals, its reflectance near 633 nm missed the measured one by 4 percentage points in the median, but by 19 to 28 in copper, TiN and AuAl₂, and in an earlier test by 38 in VN."}, "notes": ["The spectrum is that of independent particles, without local fields or spin–orbit coupling. The free electrons' damping isn't calculated, but taken as 0.1 eV. The transitions between bands are smeared by 0.1 eV, and their lifetimes, which would smooth peaks and dips, are left out.", "A reflectance is a flat surface's at normal incidence, and the colour is that of its mirror reflection in daylight. They and ε are means over polarisations. The film is free-standing and has that mean ε, and the sunlight is AM1.5G. The sphere is far smaller than the wavelength, and a value for a range is a mean over photon energy.", "r²SCAN puts the filled d bands of Ag too high, so any transitions from them begin too low, in a true metal by some tenths of an eV.", "The lowest plasmon is taken as the first energy at which ε₁ rises through zero with an ε₂ under 2, or under 5 if that zero is sharp. The strongest peak of energy loss can lie far higher. Over 8 eV ε₁ often grazes zero, so the plasmon can be many eV wide, and another zero could have counted. Its energy hasn't been tested against measurement."], "structure": {"cell": {"a": 4.442, "c": 10.884}, "sites": [["Sr", "2g", 0, 0.5, 0.2471], ["Ag", "1a", 0, 0, 0], ["Ag", "2g", 0, 0.5, 0.6341], ["Zn", "1b", 0.5, 0.5, 0], ["Ga", "1c", 0.5, 0.5, 0.5], ["Ga", "1d", 0, 0, 0.5], ["Ga", "2g", 0, 0.5, 0.8741]], "relaxed_in": "r²SCAN", "starting_structure": "a calculated one from the Alexandria database"}, "values": {"unscreened_plasma_energy_of_free_electrons_eV": 5.44, "least_unscreened_plasma_energy_over_polarisations_eV": 3.99, "polarisation_of_plasmon_and_onset": "across c", "lowest_plasmon_eV": 11.64, "interband_onset_eV": null, "reflectance_percent": {"450 nm": 63, "550 nm": 68, "633 nm": 71, "650 nm": 72}, "permittivity_at_633_nm": {"ε1": -13, "ε2": 13}, "interband_ε2": {"0.5 eV": 67, "0.75 eV": 35, "1 eV": 33, "1.25 eV": 22, "1.5 eV": 22, "2 eV": 12, "3 eV": 4.7, "5 eV": 4.3}, "plasmonic_quality_−ε1/ε2_at_633_nm": 1.0, "colour_CIELAB": {"L*": 86, "a*": -1, "b*": 5, "C*": 5}, "sunlight_absorbed_by_an_opaque_piece_percent": 29, "daylight_through_a_10_nm_film_percent": 33, "width_of_hyperbolic_range_eV": 0.0, "absorption_of_a_small_sphere_in_water_um2_per_um3": {"400 to 700 nm": 29, "700 to 1350 nm": 4.2}, "mean_interband_ε2_from_800_to_2500_nm": 32}, "ground_state": {"method": "r²SCAN", "program": "dft", "energy_above_hull_meV_per_atom": 51, "magnetic_order": "none"}, "notes_on_the_results": {"notes": ["The free electrons' plasma energy is 5.44 eV (6.0 across c and 4.0 along c). The plasmon is given for light polarised across c, where the crystal conducts best. With the transitions between bands, the lowest plasmon lies at 11.64 eV, where that polarisation's ε₁ rises through zero and ε₂, with the free electrons' part, is 0.81. By axis, the lowest plasmons are: none under 8 eV across c and 3.11 eV along c.", "Up to 8 eV, the mean ε₂ of the transitions between bands has a local peak of 7.7 at 3.7 eV. For light polarised across c, the ε₂ of the transitions between bands is already over 1 at 0.3 eV, the lowest energy that is looked at, so no onset is given. A clear window, in which it stays under 1 just above the plasmon, is looked for only where the plasmon lies under 5 eV.", "Between 0.5 and 5 eV, a small sphere of it in water absorbs with its most prominent peak at 2.97 eV, where its cross-section for each volume is 61 μm² per μm³ and ε is −2.2 + 3.3i for the polarisation that absorbs most. By 5 eV that cross-section has risen further, to 112. The sphere's plasmon needs ε₁ near −3.5 and a small ε₂.", "From 3.12 eV to 4.21 eV, ε₁ is negative for one polarisation and positive for another. But to count as hyperbolic it has to be larger in size than ε₂ in both, and no such range is 0.05 eV wide. Within that stretch it comes nearest at 3.28 eV, where ε is −2.7 + 5.4i across c and 2.2 + 4.9i along c."]}, "run_times": {"this_property": ["r²SCAN single point with independent-particle optics (10 atoms, 294 k-points, 147-point k-mesh for the optics, 146 bands, k·p interpolation between the k-points): 84 s on 4 vCPUs (AMD EPYC)."]}}